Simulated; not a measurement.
{"formula": "Ta4Cr2C3As3", "space_group": "C2/c", "property": "relaxed structure and formation energy", "method": {"name": "r²SCAN", "program": "dft", "known_error": "On magnetic metals in our tests, it missed measured formation enthalpies by 0.08 eV per atom and volumes by 2% on average. Its competing phases and elements may have used any of our builds. Put on one zero, their energies agreed within 0.13 meV per atom in nine of ten, but about one magnetic run in fifty ended in another state."}, "notes": ["A learned potential took the relaxation's first steps, and DFT finished it. No distortion of lower symmetry was looked for, except any that an order of spins or orbitals brings, so the crystal may be unstable against one.", "The values with spin–orbit coupling rest on a further run, with no atom moved and the spins started along c. All the others leave it out.", "The hull is built from a list of measured and predicted phases of these elements, in the same method. Most of those were relaxed by a learned potential and then loosely by DFT, which in a few left the potential's cell as it was.", "In our tests the cohesive energies of 22 transition metals missed by 0.4 eV per atom on average, and a compound carries its elements' errors in proportion.", "The states at the Fermi level are averaged over about 0.1 eV.", "A label such as Ta1 counts that element's sites, in the structure's order.", "Our list of phases has no other structure of this formula, so none was compared.", "r²SCAN puts the magnetic metals Cr, Fe and Co too low in energy beside many of their compounds, so one that has been made can seem unstable, most of all where that element is among its competing phases. In our tests, the formation energies of CoSb, Co₂P, Zr₂Co, HfCo₂, FeGe, FeSi and Cr₃Si lay about 0.1 to 0.2 eV per atom above measured ones, but those of Pt's alloys with Cr or Fe (CrPt₃, FePt, FePt₃ and Fe₃Pt) lay about as far below.", "r²SCAN can give a metal moments that are too large, or that the real one lacks, and can choose the wrong order."], "caution": "Some of these results are doubtful; see the notes after them.", "structure": {"cell": {"a": 9.805, "b": 5.659, "c": 12.191, "beta": 105.75}, "sites": [["Ta", "8f", 0.115, 0.0924, 0.0954], ["Ta", "8f", 0.2223, 0.0795, 0.4048], ["Cr", "8f", 0.048, 0.4183, 0.9035], ["C", "4c", 0.25, 0.25, 0], ["C", "8f", 0.0828, 0.2524, 0.4999], ["As", "4e", 0, 0.8999, 0.25], ["As", "8f", 0.1574, 0.4266, 0.2504]], "relaxed_in": "r²SCAN", "before_relaxation": {"source": "a calculated one from the Open Quantum Materials Database", "space_group": "C2/c", "cell": {"a": 9.769, "b": 5.62, "c": 12.174, "beta": 105.46}, "sites": [["Ta", "8f", 0.1154, 0.0892, 0.0966], ["Ta", "8f", 0.2206, 0.0792, 0.4035], ["Cr", "8f", 0.0486, 0.4222, 0.9151], ["C", "4c", 0.25, 0.25, 0], ["C", "8f", 0.0828, 0.2528, 0.5], ["As", "4e", 0, 0.8871, 0.25], ["As", "8f", 0.1519, 0.431, 0.2503]]}}, "values": {"formation_energy_eV_per_atom": -0.472, "energy_above_hull_meV_per_atom": 116, "cohesive_energy_eV_per_atom": 6.33, "band_gap_eV": 0.0, "states_at_fermi_level_per_eV_per_atom": 0.33, "unenhanced_sommerfeld_coefficient_mJ_per_K2_per_mol_of_atoms": 0.77, "density_g_per_cm3": 11.11, "volume_Å3_per_atom": 13.56, "magnetic_order": "ferromagnetic", "kind_of_order_is_decided_in_this_method": false, "net_moment_μB_per_formula_unit": 4.59, "formation_energy_with_spin_orbit_eV_per_atom": -0.469, "band_gap_with_spin_orbit_eV": 0.0, "states_at_fermi_level_with_spin_orbit_per_eV_per_atom": 0.31, "dimensions_of_bonding": 3, "is_polar": false, "nearest_neighbours_Å": {"Ta–C": 2.17, "Cr–C": 2.18, "Cr–As": 2.51}, "neighbours": {"Ta1 and Ta2": "3 C at 2.17 to 2.25 Å, 3 As at 2.63 to 2.68 Å, 4 Cr at 2.91 to 3.31 Å and 6 Ta at 2.95 to 3.63 Å [TaC₃As₃ octahedron, angles 78 to 97°]", "Cr": "3 C (2 at 2.18 and 1 at 2.22 Å), 3 As (1 at 2.51 and 2 at 2.55 Å), 8 Ta at 2.91 to 3.31 Å and 1 Cr at 2.91 Å [CrC₃As₃ octahedron, angles 75 to 96°]", "C1": "4 Ta (2 at 2.17 and 2 at 2.18 Å) and 2 Cr at 2.22 Å", "C2": "4 Ta (2 at 2.17, 1 at 2.24 and 1 at 2.25 Å) and 2 Cr at 2.18 Å", "As1 and As2": "2 Cr at 2.51 to 2.55 Å and 4 Ta at 2.63 to 2.68 Å"}, "lowest_mixture_of_other_formulas": [{"formula": "Ta6C5", "space_group": "P3_112", "share_of_atoms": 0.458, "formation_energy_eV_per_atom": -0.718, "structure_is_by_analogy": true}, {"formula": "CrAs", "space_group": "P6_3/mmc", "share_of_atoms": 0.333, "formation_energy_eV_per_atom": -0.404, "structure_is_from": "the Materials Project"}, {"formula": "TaAs2", "space_group": "C2/m", "share_of_atoms": 0.125, "formation_energy_eV_per_atom": -0.537, "structure_is_from": "the Materials Project"}, {"formula": "TaC", "space_group": "Fm-3m", "share_of_atoms": 0.083, "formation_energy_eV_per_atom": -0.688, "structure_is_from": "the Materials Project"}], "energy_above_that_mixture_meV_per_atom": 116}, "notes_on_the_results": {"notes": ["Through its 3 C and 3 As, each Ta shares a face with 1 Ta, edges with 5 Ta and 4 Cr, and corners with 5 Ta (Ta–C/As–Ta 132 to 180°) and 4 Cr. Through its 3 C and 3 As, Cr shares a face with 1 Cr, edges with 8 Ta and 1 Cr, and corners with 8 Ta and 1 Cr (Cr–C–Cr 180°).", "The formation energy is relative to bcc Ta, antiferromagnetic bcc Cr, graphite and black As (not its usual form).", "The magnetic order is undecided, since the lowest states are too close to rank with confidence."]}, "run_times": {"relaxation_and_ground_state": ["The learned potential PET-OMat, first guess at the structure, which DFT may not use (24 atoms): 11 s on 4 vCPUs (Intel Xeon).", "r²SCAN single point (24 atoms, 32 k-points, spin-polarised): 51 s on 4 vCPUs (Intel Xeon).", "r²SCAN single point, 19 runs: from 13 s (24 atoms, 192 k-points, spin-polarised, light settings) to 2.3 min (48 atoms, 80 k-points, spin-polarised, light settings) on 16 vCPUs, summing to 21 min.", "r²SCAN relaxation, 5 runs: from 47 s (24 atoms, 144 k-points, 7 steps) to 2.7 min (48 atoms, 60 k-points, spin-polarised, 6 steps) on 16 vCPUs (Intel Xeon), summing to 9.3 min.", "r²SCAN single point with band energies (24 atoms, 288 k-points, bands at 219 k-points, spin-polarised): 2.5 min on 16 vCPUs (Intel Xeon).", "r²SCAN single point with density of states (24 atoms, 64 k-points, 512-point k-mesh for the density of states, spin-polarised): 87 s on 16 vCPUs (Intel Xeon).", "r²SCAN+SOC single point with density of states (24 atoms, 64 k-points, 512-point k-mesh for the density of states): 6.0 min on 16 vCPUs (Intel Xeon).", "Together these used 11 vCPU-hours."]}}